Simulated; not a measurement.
{"formula": "Sr6Sb3O2", "space_group": "I4/mmm", "property": "orbital make-up of the electronic states", "method": {"name": "r²SCAN+rVV10, with Löwdin's projections of the states", "program": "our DFT code", "known_error": "In our tests on 61 crystals, our DFT code and VASP agreed within 0.05 eV on a centre and 1 point on a share nine times in ten, but another choice of orbitals often changes a share by 10 to 60% of itself, and typically moves a centre by 0.1 eV, or by 0.3 for an early metal's d and 0.7 for a metal's p."}, "notes": ["Our DFT code projects the states on free atoms' orbitals, made orthogonal by Löwdin's method, and our own script averages over energy, so counts and shares are approximate.", "A shell's centre is the mean energy of the middle 80% of its filled states, over all its element's atoms, and its marks are the means around their 10% and 90% points. Its count includes its share of the bonds, so a formally empty shell has one too.", "What a shell has below the lowest energy that is counted, as in the 2s bands of N, O and F, is left out, so its count can be short.", "Energies are from the Fermi level, and states are counted down to −12 eV, or −17 for Sb 5s. A shell may have gaps between its marks, so its centre is a mean and needn't be a level. Weight in a distant band can pull a mark far out, and the centre too.", "Densities of states are of both spins, and are converged to about 5%, except beside narrow peaks and in dips. Those at the Fermi level are averaged over about 0.1 eV, so beside a steep edge they take in its tail.", "The rest of the states lies in shells that aren't named, such as most elements' outer s, or in no orbital, as between the atoms. Most metals' empty p shells aren't projected on, so their neighbours' counts and shares take in part of that weight.", "The empty d shell of Sr is projected on for the shares, and not for the counts.", "The d shell of Sr is wide enough to take in part of the neighbours' states, so its weight at the Fermi level can be too high.", "These states are calculated without spin–orbit coupling, which would split Sb 5p."], "structure": {"cell": {"a": 4.972, "c": 26.502}, "sites": [["Sr", "4e", 0, 0, 0.3056], ["Sr", "8g", 0, 0.5, 0.0851], ["Sb", "2a", 0, 0, 0], ["Sb", "4e", 0, 0, 0.1768], ["O", "4e", 0, 0, 0.3969]], "relaxed_in": "r²SCAN+rVV10", "starting_structure": "a calculated one from the Alexandria database"}, "values": {"filled_shells": {"Sb 5s": {"electrons_per_atom": 1.8, "centre_eV": -7.76, "lower_mark_eV": -8.0, "upper_mark_eV": -7.6}, "Sb 5p": {"electrons_per_atom": 4.8, "centre_eV": -0.76, "lower_mark_eV": -1.7, "upper_mark_eV": -0.2}, "O 2p": {"electrons_per_atom": 5.4, "centre_eV": -2.33, "lower_mark_eV": -2.8, "upper_mark_eV": -1.6}}, "states_at_the_fermi_level_per_eV_per_atom": 0.5, "mean_states_per_eV_per_atom_in_ranges_from_the_fermi_level": {"−1.5 to 0 eV": 0.93, "−0.3 to 0 eV": 0.74, "0 to 0.3 eV": 0.28, "0 to 1.5 eV": 0.062}, "shares_at_the_fermi_level_percent": {"Sb 5p": 76, "Sr 4d": 18, "O 2p": 3, "the rest": 3}, "states_at_the_fermi_level_per_eV_per_atom_of_its_element": {"Sr 4d": 0.17, "Sb 5s": 0.003, "Sb 5p": 1.4, "O 2p": 0.08}}, "ground_state": {"method": "r²SCAN+rVV10", "program": "our DFT code", "energy_above_hull_meV_per_atom": 72, "magnetic_order": "none"}, "notes_on_the_results": {"notes": ["Within 1.5 eV of the Fermi level the density of states, per eV and atom and averaged over about 0.1 eV, is highest (1.68) at −0.45 eV. It stays above half of that from −0.72 to −0.23 eV. Within 1.5 eV of the Fermi level it is lowest (0.000) at +1.20 eV."]}, "run_times": {"this_property": ["Our DFT code, r²SCAN+rVV10 single point with density of states, 2 runs (11 atoms, 7×7×7 k-mesh, 14×14×14 k-mesh for the density of states): 35 to 60 s each on 16 vCPUs.", "Of these, the runs added for the analysis of the shells (methods run: r²SCAN+rVV10) used 16 vCPU-minutes.", "Of these, the runs added for the analysis of the Fermi level (methods run: r²SCAN+rVV10) used 9.3 vCPU-minutes.", "A calculation may also rest on runs that weren't added for it."]}}